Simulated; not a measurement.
{"formula": "Ge2WF8", "space_group": "P-1", "property": "band gap", "method": {"name": "HSE06, without phonons or spin–orbit coupling", "program": "dft", "known_error": "In our one test on a magnet of a 4d or 5d metal HSE06's gap was about 2 eV wider than the measured one, and in 44 magnetic insulators of 3d metals it missed by 0.7 eV on average."}, "notes": ["Those differ slightly, which adds to the error of any difference between the runs, and can by itself fail a check.", "Whether the gap is direct is judged in the zone of the magnetic cell, which is twice as large as the crystal's primitive cell and folds its bands.", "Spin–orbit coupling, which is left out, may change this gap.", "An atomic sphere holds only a third to three quarters of a 4d or 5d ion's spin.", "The remaining notes are on the crystal's structure and ground state.", "The magnetic orders were compared without spin–orbit coupling, which is strong on W, and can change which is lowest.", "r²SCAN+U+rVV10 can choose the wrong magnetic order, or give one to a crystal that really has none.", "With a U, an order of the d orbitals can distort a crystal far more than it really does."], "caution": "The crystal's structure or ground state is in some doubt; see the notes after the results.", "values": {"band_gap_eV": 2.29, "gap_type": "indirect, but nearly direct", "least_direct_gap_eV": 2.32, "band_gap_with_spin_orbit_eV": null, "sizes_of_the_largest_moments_within_atomic_spheres_μB": {"W": 0.89}}, "structure": {"cell": {"a": 4.687, "b": 5.586, "c": 7.011, "alpha": 107.67, "beta": 103.78, "gamma": 100.91}, "sites": [["Ge", "2i", 0.1662, 0.6741, 0.3876], ["W", "1a", 0, 0, 0], ["F", "2i", 0.0533, 0.634, 0.8652], ["F", "2i", 0.1185, 0.1458, 0.7975], ["F", "2i", 0.1784, 0.3698, 0.522], ["F", "2i", 0.413, 0.1309, 0.1877]], "relaxed_in": "r²SCAN+U+rVV10 (U = 3 eV on W)", "starting_structure": "a calculated one from the Alexandria database"}, "ground_state": {"method": "r²SCAN+U+rVV10", "program": "dft", "energy_above_hull_meV_per_atom": 37, "band_gap_eV": 2.44, "band_gap_with_spin_orbit_eV": 2.46, "magnetic_order": "antiferromagnetic", "kind_of_order_is_decided_in_this_method": false}, "notes_on_the_results": {"notes": ["HSE06 with spin–orbit coupling isn't set up here for magnets. The change that the coupling makes in r²SCAN+U+rVV10 would leave a gap of 2.31 eV, but what it does to this partly filled shell there needn't hold in HSE06.", "The remaining notes are on the crystal's structure and ground state.", "The crystal's relaxation began in space group C2/m with 11 atoms in the primitive cell, and didn't keep that symmetry.", "The magnetic order is undecided, since the lowest states are too close to rank with confidence.", "The gap depends on the order: in r²SCAN+U+rVV10 and on the same k-points, another state, with a net moment of 2.0 μB per formula unit, has a gap that is 0.14 eV narrower.", "The gap in r²SCAN+U+rVV10 may be too narrow, but a U on Mo or W can also open a gap in a crystal that is really a metal."]}, "run_times": {"this_property": ["HSE06 single point with band energies (22 atoms, 36 k-points, bands at 9 k-points, spin-polarised): 1.7 min on 16 vCPUs (AMD EPYC).", "PBEsol+U single point, 2 runs (22 atoms, 8 k-points, spin-polarised): 8 to 9 s each on 4 vCPUs (AMD EPYC).", "PBEsol+U search for the lowest filling of the orbitals (22 atoms, 8 k-points, spin-polarised, light settings): 59 s on 4 vCPUs (AMD EPYC).", "HSE06 single point with band energies (22 atoms, 36 k-points, bands at 9 k-points, spin-polarised): 12 min on 16 vCPUs (AMD EPYC).", "Together these used 3.9 vCPU-hours."]}}